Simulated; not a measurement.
{"conductor": "Cu (fcc)", "boundary": "Σ37 (610)[001] symmetric tilt boundary", "disorientation_deg": 18.9, "series": ["The resistance of grain boundaries in Cu (fcc): symmetric tilt about [001]", "The resistance of the Σ37 (610)[001] symmetric tilt boundary in cubic conductors"], "method": "Landauer transmission at zero bias between two semi-infinite perfect crystals, from plane-wave PAW DFT in our DFT code, in r²SCAN, PBEsol and LAK (the meta-GGA of Lebeda, Aschebrock and Kümmel), all on one structure. The junction's potential comes from a slab of 183 atoms, with about 15 Å or more of each crystal, k-points that span 38 Å or more, a Gaussian smearing of 0.1 eV and no search for lower electronic states. The program then solved that slab again with Fermi–Dirac occupations at 300 K, on k-points that it chose for an error of 1% in the resistance (97 inequivalent ones in r²SCAN, where the table of runs counts the first run's). Each crystal's potential comes from a bulk run of its own. The plane waves fade out smoothly around 450 eV in r²SCAN, 360 eV in PBEsol and 570 eV in LAK. The conductance per area, G, is averaged over the electrons' energies at 300 K, with the atoms at rest, and is summed over 890 inequivalent k-points in r²SCAN, which the program refined. With G₁ and G₂ the perfect crystals' ballistic conductances, the specific resistance is 1/G − (1/G₁ + 1/G₂)/2, a formula that takes the arriving electrons' directions to be randomised. 1 fΩ m² is 10⁻¹⁵ Ω m².", "structure_found_by": "The clean boundary is flat, ordered and at 0 K. 1,005 trials on interatomic potentials, ranked by the learned potential PET-MAD, proposed its forms. r²SCAN relaxed the best in a periodic bicrystal, whose boundaries are about 12 Å apart, and this is the lowest that ended soundly, or the simplest that ties with it. It was then set between two perfect crystals at r²SCAN's lattice, which were held at the offset of that bicrystal's grains, and r²SCAN relaxed the 24 Å between them again, in a slab with about 7 Å or more of each.", "tests": "On 15 ordered grain boundaries in 11 conductors, 25 Å of each crystal in the slab changed the resistance by at most 0.5%. Relaxing a region about 10 Å thicker around each of those boundaries changed its resistance by at most 2%. As a second code, SIESTA with TBtrans repeated 200 of our smaller ordered boundaries in PBEsol, on the same structures and by the same formula. Of those, 95 had a guest, and 183 were drawn at random. It gave no result on 2 more. Our DFT code's whole resistance differed from SIESTA's by a median 1.3%, and by at most 20%.", "lab_check": "This method missed its lab check. As a share of what measured polycrystals show for each boundary crossed, which is itself uncertain by up to twofold, the median resistance of clean coincidence boundaries was about 90% in Al, 20% in Cu and 20% in Ni. Against less certain measurements it was about 50% in Au and 80% in Mo. Aluminium's coherent twin resisted 9 times as much as in its one measurement, in each of two programs. Earlier studies by this method missed too, as real boundaries in bulk metals resisted more than the calculated ones.", "results": {"r²SCAN": {"specific_resistance_fOhm_m2": 0.0933, "conductance_per_fOhm_m2": 1.018, "perfect_crystal's_ballistic_conductance_per_fOhm_m2": 1.13, "percent_of_channels_reflected": 9.5, "program's_estimate_of_the_k_sum's_error_in_the_conductance_percent": 0.4}, "PBEsol": {"specific_resistance_fOhm_m2": 0.0928, "conductance_per_fOhm_m2": 1.021, "perfect_crystal's_ballistic_conductance_per_fOhm_m2": 1.13, "percent_of_channels_reflected": 9.48, "program's_estimate_of_the_k_sum's_error_in_the_conductance_percent": 0.4}, "LAK": {"specific_resistance_fOhm_m2": 0.0967, "conductance_per_fOhm_m2": 1.012, "perfect_crystal's_ballistic_conductance_per_fOhm_m2": 1.12, "percent_of_channels_reflected": 9.78, "program's_estimate_of_the_k_sum's_error_in_the_conductance_percent": 0.2}}, "range_across_methods_as_percent_of_their_mean": 4.1, "resistivity_that_one_such_boundary_across_a_line_every_10_nm_would_add_uOhm_cm": {"r²SCAN": 0.933, "PBEsol": 0.928, "LAK": 0.967}, "the_boundary": {"about": "In r²SCAN, for the clean boundary in the periodic bicrystal. A bond joins atoms within 3.05 Å. An atom is disturbed if its neighbours lie, as a root mean square, over a tenth of the shortest bond from their places in either grain.", "lattice_constants_A": [3.576, 3.576, 3.576], "energy_J_m2": 0.888, "excess_volume_A3_per_A2": 0.17, "repeat's_area_A2": 38.9, "the_boundary's_plane_is": "a mirror", "disturbed_atoms_per_nm2": 33.4, "net_bonds_missing_per_nm2": 5.1, "shortest_distances_A": {"bicrystal": {"Cu–Cu": 2.31}, "bulk": {"Cu–Cu": 2.53}}}, "its_electrons": {"method": "r²SCAN", "percent_reflected_at_0.15_eV_below_the_Fermi_level_at_it_and_0.15_eV_above": [8.9, 9.5, 10], "least_and_most_Bader_charge_e": {"between_the_crystals": {"Cu": [-0.08, 0.11]}, "in_the_lower_crystal": {"Cu": 0.0}}}, "structure": {"repeat_in_the_plane_A": [[3.5757, 0.0, 0.0], [-1.7878, 10.8749, 0.0]], "lower_crystal": {"fills_the_heights_below_A": -0.059, "vectors_A": [[-3.5757, 0.0, 0.0], [-1.7878, -10.8749, 0.0], [-1.7878, -1.7635, 0.2939]], "atoms_A": [["Cu", 1.788, 0.0, 5.966]]}, "atoms_between_A": [["Cu", 0.0, 2.65, 0.089], ["Cu", 1.788, 0.888, 0.375], ["Cu", 1.788, 9.997, 0.671], ["Cu", 0.0, 8.229, 0.965], ["Cu", 1.788, 6.461, 1.263], ["Cu", 0.0, 4.699, 1.563], ["Cu", 1.788, 2.942, 1.859], ["Cu", 0.0, 1.185, 2.141], ["Cu", 0.0, 10.298, 2.423], ["Cu", 1.788, 8.527, 2.718], ["Cu", 0.0, 6.758, 3.02], ["Cu", 1.788, 4.992, 3.33], ["Cu", 0.0, 3.229, 3.633], ["Cu", 1.788, 1.471, 3.915], ["Cu", 1.788, 10.591, 4.184], ["Cu", 0.0, 8.832, 4.464], ["Cu", 1.788, 7.067, 4.769], ["Cu", 0.0, 5.296, 5.086], ["Cu", 1.788, 3.514, 5.399], ["Cu", 0.0, 1.74, 5.693], ["Cu", 1.788, -0.011, 5.965], ["Cu", 1.788, 9.136, 6.229], ["Cu", 0.0, 7.401, 6.518], ["Cu", 1.788, 5.624, 6.819], ["Cu", 0.0, 3.807, 7.129], ["Cu", 1.788, 1.986, 7.461], ["Cu", 0.0, 0.23, 7.782], ["Cu", 0.0, 9.436, 8.061], ["Cu", 1.788, 7.753, 8.292], ["Cu", 0.0, 5.957, 8.527], ["Cu", 1.788, 4.102, 8.8], ["Cu", 0.0, 2.23, 9.164], ["Cu", 1.788, 0.48, 9.655], ["Cu", 1.788, 9.767, 10.01], ["Cu", 0.0, 8.056, 10.118], ["Cu", 1.788, 6.268, 10.2], ["Cu", 0.0, 4.345, 10.423], ["Cu", 1.788, 2.541, 10.773], ["Cu", 1.788, 8.176, 11.932], ["Cu", 0.0, 10.013, 11.932], ["Cu", 0.0, 6.383, 11.932], ["Cu", 1.788, 4.636, 11.932], ["Cu", 0.0, 0.973, 11.932], ["Cu", 1.788, 2.541, 13.09], ["Cu", 0.0, 4.345, 13.44], ["Cu", 1.788, 6.268, 13.663], ["Cu", 0.0, 8.056, 13.745], ["Cu", 1.788, 9.767, 13.853], ["Cu", 1.788, 0.48, 14.208], ["Cu", 0.0, 2.23, 14.699], ["Cu", 1.788, 4.102, 15.063], ["Cu", 0.0, 5.957, 15.336], ["Cu", 1.788, 7.753, 15.571], ["Cu", 0.0, 9.436, 15.802], ["Cu", 0.0, 0.23, 16.081], ["Cu", 1.788, 1.986, 16.402], ["Cu", 0.0, 3.807, 16.735], ["Cu", 1.788, 5.624, 17.044], ["Cu", 0.0, 7.401, 17.345], ["Cu", 1.788, 9.136, 17.634], ["Cu", 1.788, -0.011, 17.898], ["Cu", 0.0, 1.74, 18.17], ["Cu", 1.788, 3.514, 18.464], ["Cu", 0.0, 5.296, 18.777], ["Cu", 1.788, 7.067, 19.094], ["Cu", 0.0, 8.832, 19.399], ["Cu", 1.788, 10.591, 19.679], ["Cu", 1.788, 1.471, 19.948], ["Cu", 0.0, 3.229, 20.23], ["Cu", 1.788, 4.992, 20.533], ["Cu", 0.0, 6.758, 20.843], ["Cu", 1.788, 8.527, 21.145], ["Cu", 0.0, 10.298, 21.44], ["Cu", 0.0, 1.185, 21.722], ["Cu", 1.788, 2.942, 22.004], ["Cu", 0.0, 4.699, 22.3], ["Cu", 1.788, 6.461, 22.6], ["Cu", 0.0, 8.229, 22.898], ["Cu", 1.788, 9.997, 23.192], ["Cu", 1.788, 0.888, 23.488], ["Cu", 0.0, 2.65, 23.774]], "upper_crystal": {"fills_the_heights_above_A": 23.923, "vectors_A": [[3.5757, 0.0, 0.0], [1.7878, 10.8749, 0.0], [1.7878, 1.7635, 0.2939]], "atoms_A": [["Cu", 1.788, 0.0, 17.897]]}}, "run_times": ["r²SCAN relaxation between two leads, in our DFT code (129 atoms): 15 s on one H200.", "r²SCAN transmission in our DFT code (183 atoms): 326 s on one H200.", "PBEsol transmission in our DFT code (183 atoms): 246 s on one H200.", "LAK transmission in our DFT code (183 atoms): 433 s on one H200."]}